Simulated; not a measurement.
{"formula": "K4BaSi3O9", "space_group": "Ama2", "property": "large polarons", "method": {"name": "r²SCAN, by Fröhlich's model and Feynman's solution of it, from the band masses, the Born charges and the vibrations at Γ", "program": "dft", "known_error": "In our tests on six simple semiconductors and halides, the electrons' coupling lay within 20% of the value that follows from measurements in five (listed by Devreese, arXiv:cond-mat/0004497) and was half of it in CuCl (whose measured phonon we took from memory), and holes, edges of d or f bands and compounds of Pb, Bi or Po weren't tested."}, "notes": ["Masses are in electron masses, at the polar phonons' energy from each band edge, and α is the Fröhlich coupling. The model leaves out short-range forces, which can trap a carrier whatever its α.", "Here k is in the reciprocal vectors of the cell that is given.", "The remaining notes are on the crystal's structure and ground state.", "The gap in r²SCAN is typically 20 to 30% too narrow, by our tests."], "caution": "Some of these results are doubtful; see the notes after them.", "structure": {"cell": {"a": 11.141, "b": 8.117, "c": 11.974}, "sites": [["K", "4a", 0, 0, 0], ["K", "4a", 0, 0, 0.4725], ["K", "4b", 0.25, 0.0496, 0.6876], ["K", "4b", 0.25, 0.2422, 0.9696], ["Ba", "4b", 0.25, 0.0033, 0.2255], ["Si", "4b", 0.25, 0.2725, 0.4274], ["Si", "8c", 0.0266, 0.3028, 0.246], ["O", "4a", 0, 0, 0.7172], ["O", "4b", 0.25, 0.0814, 0.4619], ["O", "4b", 0.25, 0.4079, 0.5235], ["O", "8c", 0.0856, 0.2248, 0.1362], ["O", "8c", 0.0923, 0.2782, 0.7971], ["O", "8c", 0.132, 0.3065, 0.3452]], "relaxed_in": "r²SCAN", "starting_structure": "a calculated one from the Materials Project"}, "values": {"electron_frohlich_coupling": 3.44, "electron_polaron_binding_meV": 163, "electron_polaron_mass_m_e": 1.0, "hole_frohlich_coupling": 21.1, "hole_polaron_binding_meV": null, "hole_polaron_mass_m_e": null, "mean_longitudinal_polar_phonon_meV": 45}, "ground_state": {"method": "r²SCAN", "program": "dft", "energy_above_hull_meV_per_atom": 0, "magnetic_order": "none"}, "notes_on_the_results": {"notes": ["ε∞ is 2.57 and ε₀ is 8.26, and 1/ε∞ − 1/ε₀, as a mean over directions, is 0.268. The longitudinal polar modes that screen most lie between 22 and 134 meV. One mean stands for them only roughly.", "Electrons, at Γ: the conductivity mass is 0.49, and α uses ⟨√m⟩² = 0.48. Summed over the polar modes, α is 3.44, and with a mean phonon of 45 meV the length √(ħ/2mω) is 13.2 Å. The polaron is bound by 163 meV, and its mass is 1.0.", "Holes, at a point near k = (0, 0.42, 0): the conductivity mass is 27, and α uses ⟨√m⟩² = 18. Summed over the polar modes, α is 21.08, and with a mean phonon of 45 meV the length √(ħ/2mω) is 2.2 Å. The polaron is bound by 2250 meV, and its mass is 110000. With the band's anisotropy, the coupling adds to the polaron's mass, to first order, as α = 24.18 would in a round band. By direction and band, the masses run from about 4.8 to 44 or more, so one mass stands for them only roughly. The polaron's binding and mass count as no value, since so strongly coupled a carrier may well trap itself and hop, which a large polaron's model doesn't describe. Many carriers would lie further from the edge than the band was followed, so the conductivity mass and the polaron's mass are rough.", "Each band within 0.12 eV of an edge is calculated out to 0.4 Å⁻¹ from it, and interpolated smoothly between the calculated directions. The conductivity mass is from the carriers' mean squared speed in those bands, by Boltzmann's weights. Their kT is set to two fifths of the phonons' energy, so that a parabolic band's current would be carried at that energy.", "For the coupling and the range of masses, a band is taken as a parabola in each direction, which understates α and the polaron's mass where it flattens further out. Where it doesn't reach the phonons' energy, the parabola is fitted where it comes nearest to that, and is rough. In the coupling, a split-off band counts by its Boltzmann factor at 300 K, or is left out if it's over 0.04 eV away and flat in some direction. A polaron's mass is the conductivity mass times the factor that Feynman's whole solution gives for the ellipsoid that best fits its band.", "The lowest vibration at Γ, at 15 cm⁻¹, is too near zero to tell whether the crystal would distort."]}, "run_times": {"this_property": ["r²SCAN DFPT Γ-point phonons, permittivity and Born charges with their ground state (34 atoms, 18 k-points, further k-points of its own for the field's response): 1.9 min on 16 vCPUs (AMD EPYC).", "r²SCAN single point with band energies, 2 runs (34 atoms, 18 k-points): 38 s (bands at 56 k-points) and 1.7 min (bands at 99 k-points) on 16 vCPUs (Intel Xeon).", "r²SCAN single point with band energies (34 atoms, 18 k-points, bands at 1 k-point): 26 s on 4 vCPUs (Intel Xeon).", "Together these used 70 vCPU-minutes."]}}